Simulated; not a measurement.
{"formula": "Cs2CuAs", "space_group": "Cmcm", "property": "refractive index and optical absorption", "method": {"name": "r²SCAN+rVV10 by independent particles, moved to HSE06's gap, without excitons, local fields, phonons or spin–orbit coupling", "program": "dft", "known_error": "In our tests on 54 crystals with direct gaps over 1.2 eV, it missed the refractive index measured below the gap by 3% on average, while Abbe numbers were about a quarter too high, and absorption near the edge was often only half the measured."}, "notes": ["The onsets share the error of HSE06's gap. In our tests on 80 compounds of Cu or Ag, HSE06 missed the measured gap by 0.35 eV on average, and was usually too narrow.", "Coordinates of k are in the reciprocal axes of the conventional cell.", "The remaining notes are on the crystal's structure and ground state.", "The gap in r²SCAN+rVV10 is typically 20 to 30% too narrow, by our tests."], "caution": "Some of these results are doubtful; see the notes after them.", "values": {"refractive_index_at_long_wavelengths": 2.53, "electronic_permittivity": 6.4, "refractive_index_at_589_nm": 3.1, "refractive_index_at_589_nm_by_polarisation": {"along a": 2.66, "along b": 3.22, "along c": 3.39}, "birefringence_at_long_wavelengths": 0.278, "birefringence_at_589_nm": 0.735, "abbe_number": null, "onset_of_direct_absorption_at_1_per_μm_eV": 1.91, "onset_above_band_gap_eV": 0.25, "onset_of_direct_absorption_at_10_per_μm_eV": 2.24, "direct_absorption_at_589_nm_per_μm": 3.1, "efficiency_of_an_ideal_solar_cell_0.5_μm_thick_by_direct_absorption_percent": 20.5}, "structure": {"cell": {"a": 11.157, "b": 7.566, "c": 6.379}, "sites": [["Cs", "8g", 0.1672, 0.343, 0.25], ["Cu", "4a", 0, 0, 0], ["As", "4c", 0, 0.7781, 0.25]], "relaxed_in": "r²SCAN+rVV10", "starting_structure": "a guess, made by putting other elements into a known structure and scaling its cell"}, "ground_state": {"method": "r²SCAN+rVV10", "program": "dft", "energy_above_hull_meV_per_atom": 0, "magnetic_order": "none"}, "notes_on_the_results": {"notes": ["Every transition is moved up by 0.57 eV, which makes the least direct gap 1.88 eV, as in HSE06. The band gap in HSE06 is 1.66 eV, and without phonons nothing is absorbed between the two.", "The transition across r²SCAN+rVV10's least direct gap, at the zone-boundary point k = (0.5, 0.5, 0), is weak: its Kane energy 2|p|²/m is 0.29 eV, as a mean over polarisations (0.04 along a, 0.83 along b and 0.00 along c). The first transition at that point whose mean Kane energy is 1 eV or more lies 1.55 eV higher.", "Some polarisation reaches 1 per μm at 1.88 eV, and at 2.15 eV all of them do, a spread of 0.27 eV. By axis, it is first reached at 1.94 eV along a, 1.88 eV along b and 2.15 eV along c.", "Up to 9 eV, the mean ε₂, smoothed by 0.1 eV, has a peak of 8.3 at 3.8 eV.", "Light of 589 nm lies above the direct gap, so the index there is the real part of a complex one, which we haven't tested and which can change fast with the wavelength. The mean index rises by 0.2167 from 656 to 486 nm, for an Abbe number of 9.7, which doesn't count, since the crystal absorbs at or near those wavelengths.", "Sunlight (AM1.5G) offers 23.8 mA/cm² above the band gap of 1.66 eV, of which a film 500 nm thick on a mirror, with no reflection at its front, absorbs 16.5 by direct transitions. With only the radiative loss of a perfect absorber with that gap, a film's efficiency would be 20.5%."]}, "run_times": {"this_property": ["HSE06 single point (8 atoms, 64 k-points): 24 s on 16 vCPUs (Intel Xeon).", "r²SCAN+rVV10 single point with independent-particle optics (8 atoms, 72 k-points, 36-point k-mesh for the optics, 99 bands, k·p interpolation between the k-points): 50 s on 4 vCPUs (Intel Xeon).", "r²SCAN+rVV10 single point with independent-particle optics (8 atoms, 72 k-points, 1 k-point for the optics, 14 empty bands): 36 s on 4 vCPUs (Intel Xeon).", "Together these used 12 vCPU-minutes."]}}